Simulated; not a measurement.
{"formula": "Ba2Mg12In5", "space_group": "R-3m", "property": "orbital make-up of the electronic states", "method": {"name": "r²SCAN, with Löwdin's projections of the states", "program": "our DFT code", "known_error": "In our tests on 61 crystals, our DFT code and VASP agreed within 0.05 eV on a centre and 1 point on a share nine times in ten, but another choice of orbitals often changes a share by 10 to 60% of itself, and typically moves a centre by 0.1 eV, or by 0.3 for an early metal's d and 0.7 for a metal's p."}, "notes": ["Our DFT code projects the states on free atoms' orbitals, made orthogonal by Löwdin's method, and our own script averages over energy, so counts and shares are approximate.", "A shell's centre is the mean energy of the middle 80% of its filled states, over all its element's atoms, and its marks are the means around their 10% and 90% points. Its count includes its share of the bonds, so a formally empty shell has one too.", "Energies are from the Fermi level, and states are counted down to −17 eV. A shell may have gaps between its marks, so its centre is a mean and needn't be a level. Weight in a distant band can pull a mark far out, and the centre too.", "Densities of states are of both spins, and are converged to about 5%, except beside narrow peaks and in dips. Those at the Fermi level are averaged over about 0.1 eV, so beside a steep edge they take in its tail.", "The empty d shell of Ba is projected on for the shares, and not for the counts.", "The d shell of Ba is wide enough to take in part of the neighbours' states, so its weight at the Fermi level can be too high.", "These states are calculated without spin–orbit coupling, which would split Ba 5p and In 5p."], "caution": "Some of these results are doubtful; see the notes after them.", "structure": {"cell": {"a": 10.608, "c": 15.278}, "sites": [["Ba", "6c", 0, 0, 0.3293], ["Mg", "18f", 0.2969, 0, 0], ["Mg", "18h", 0.1656, 0.8344, 0.489], ["In", "6c", 0, 0, 0.0955], ["In", "9d", 0.5, 0, 0.5]], "relaxed_in": "r²SCAN", "starting_structure": "a calculated one from the Alexandria database"}, "values": {"filled_shells": {"Ba 5p": {"electrons_per_atom": 6.0, "centre_eV": -13.91, "lower_mark_eV": -13.9, "upper_mark_eV": -13.9}, "In 5s": {"electrons_per_atom": 1.5, "centre_eV": -5.58, "lower_mark_eV": -8.1, "upper_mark_eV": -1.7}, "In 5p": {"electrons_per_atom": 3.1, "centre_eV": -2.77, "lower_mark_eV": -6.0, "upper_mark_eV": -0.7}}, "states_at_the_fermi_level_per_eV_per_atom": 0.31, "mean_states_per_eV_per_atom_in_ranges_from_the_fermi_level": {"−1.5 to 0 eV": 0.42, "−0.3 to 0 eV": 0.32, "0 to 0.3 eV": 0.39, "0 to 1.5 eV": 0.42}, "shares_at_the_fermi_level_percent": {"In 5p": 32, "Ba 5d": 19, "In 5s": 7, "the rest": 42}, "states_at_the_fermi_level_per_eV_per_atom_of_its_element": {"Ba 5d": 0.55, "In 5s": 0.086, "In 5p": 0.38}}, "ground_state": {"method": "r²SCAN", "program": "our DFT code", "energy_above_hull_meV_per_atom": 56, "magnetic_order": "none"}, "notes_on_the_results": {"notes": ["Within 1.5 eV of the Fermi level the density of states, per eV and atom and averaged over about 0.1 eV, is highest (0.54) at the upper end of that range. Within 1.5 eV of the Fermi level it is lowest (0.31) at the Fermi level.", "The rest of the states lies in shells that aren't named, such as most elements' outer s, or in no orbital, as between the atoms. At the Fermi level it is so large that the named shells are a poor description. Most metals' empty p shells aren't projected on, so their neighbours' counts and shares take in part of that weight."]}, "run_times": {"this_property": ["Our DFT code, r²SCAN single point with density of states, 2 runs (19 atoms, 5×5×5 k-mesh, 9×9×9 k-mesh for the density of states): 25 to 53 s each on 16 vCPUs.", "Of these, the runs added for the analysis of the shells (methods run: r²SCAN) used 14 vCPU-minutes.", "Of these, the runs added for the analysis of the Fermi level (methods run: r²SCAN) used 6.7 vCPU-minutes.", "A calculation may also rest on runs that weren't added for it."]}}